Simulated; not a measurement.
{"step": "MoH2* → MoH* + H*", "face": "Mo₅Si₃(110)", "about": "Part of a network of reactions for the thermal atomic layer deposition of Mo5Si3 on itself. The slab was cut from the crystal at rev-vdW-DF2's lattice (a = 9.661, c = 4.905 Å), and is 6.8 Å thick, with its lowest 39% of atoms held and Si outermost. In rev-vdW-DF2 it had the lowest surface energy of 18 endings of 3 low-index faces that aren't polar, each in its smallest cell, at chemical potentials midway between those of the film's equilibria with its two neighbouring solids. In rev-vdW-DF2's tests of this slab with Cl, CO and an adatom, a finer k-mesh than the energies' moved an energy of adsorption by up to 0.01 eV (0.7%), a wider cell (where the site was the same) by 0.010 eV (0.5%), and more held layers by 0.11 eV (5.8%), where the percentages are of those energies' mean size.", "method": "Plane-wave PAW DFT in our DFT code. rev-vdW-DF2 made the structures and vibrations, from starts that learned potentials proposed, and r²SCAN+rVV10, optB88-vdW and RPBE are single points on those structures. optB88-vdW is close kin to rev-vdW-DF2, so their agreement shows little, and RPBE has no dispersion, so it binds large fragments too weakly. A star marks what is adsorbed. Each fragment is alone in its cell on a clean face, where a film that grows is crowded and rough. Energies are electronic, with no zero-point energy unless they say so. The slab is Mo30Si24, with its lowest 21 atoms held, in a cell of 1.01 nm² by 22.5 Å, with a dipole correction. Its k-mesh is 2×2 shifted for structures and 3×3 for energies, which are extrapolated from a Gaussian smearing of 0.2 eV. Each energy had a search for lower electronic states. rev-vdW-DF2's also tested for a magnet, and the other methods have spin only where it found one. Wavenumbers are with the slab held still, so by the reduced mass the stretch of a bond to one of its atoms is too low, by up to about half where that atom is much the lighter. Reactants and products are each at their lowest found, and apart, from runs that aren't among those timed here. Atoms count as bonded within 1.22 times the sum of their covalent radii plus 0.1 Å, and hollows of different stacking aren't told apart.", "search": "The learned potential PET-MAD began 18 scans and 40 guesses with the bonds half made, and refined the lowest, which it also tried at 24 other places. Another learned potential climbed from 32 copies of the lowest tops. DFT tried 2 of the lowest paths, and a lower one may exist. Moves between sites and conformers are taken to be faster than the step. One calculator jumped between all these structures, which is the likely cause of any warning on its trajectory's energy.", "known_errors": ["Against 15 barriers of small molecules on Ru, Rh, Ir and NiAl, derived from measurements (three are those of functionals that match molecular beams, one of them RPBE), the mean absolute error was 0.41 eV (46% of the mean size) in rev-vdW-DF2, 0.50 (55%) in r²SCAN+rVV10, 0.35 (39%) in optB88-vdW and 0.16 (18%) in RPBE. On average rev-vdW-DF2 put the 7 from the gas 0.56 eV (77%) too low, the 5 splittings on the surface 0.29 eV (31%) too low and the 3 recombinations 0.28 eV (22%) too high. In rev-vdW-DF2, 29 differences between them of over 0.2 eV (0.87 on average) were 58% off, and 86% had the right sign. So rev-vdW-DF2 missed our pass mark (0.2 eV and 25%, with differences under 50% off and 85% right in sign). RPBE met it. Trends between faces are barely tested. No measured case had a halogen, a precursor or a large ligand, or was on Mo or a silicide.", "In all 26 whole reactions that were checked against tabulated enthalpies (of metal halides, carbonyls and RuO₄), all four methods put the way from the gaseous precursor to the film too far uphill, by a mean 1.6 to 1.9 eV a molecule (47% to 57% of the mean size). Their spread doesn't show this error, and how it's shared among the steps is unknown.", "A random 162 steps were searched again on PET-MAD alone, about three times as hard and from another seed. In rev-vdW-DF2 its top was over 0.1 eV lower (about 14% of a typical barrier) in 24, and that much higher in 11. Only 10 of the lower ones were converged saddles that lead to the products, and those were at most 0.5 eV lower.", "As a test of the program alone, VASP made r²SCAN+rVV10 single points on the same structures for 1099 steps of smaller fragments without spin. Its barriers differed from our DFT code's by a mean 0.004 eV (0.6% of their mean size), and by at most 0.03."], "outcome": "The top is a saddle that was converged on DFT's forces, with a negative curvature along its mode. DFT relaxations from its two sides gave the structures before and after it. Those could stop at 0.05 eV/Å, so either may be a shelf and no true minimum.", "top_above_the_reactants_eV": {"rev-vdW-DF2": 0.05, "r²SCAN+rVV10": 0.03, "optB88-vdW": 0.06, "RPBE": 0.04, "range": "0.03 eV, of values near zero (0.03 eV without RPBE)"}, "reaction_energy_eV": {"rev-vdW-DF2": -0.04, "r²SCAN+rVV10": -0.09, "optB88-vdW": -0.05, "RPBE": -0.08, "range": "0.05 eV, of values near zero (0.05 eV without RPBE)", "signs": "agree"}, "rates": {"about": "By transition-state theory, at kT/h over the highest in free energy of the top and the two sides, with no tunnelling, diffusion or count of equivalent paths. Where two fragments meet, a constant is per site, and is to be multiplied by both coverages. The adsorbate's atoms vibrate harmonically on a rigid slab, with imaginary modes and those under 50 cm⁻¹ raised to that, which understates the entropy of what is loosely bound.", "°C": [200, 300, 400], "forward": {"rev-vdW-DF2_zero_point_change_to_the_top_eV": -0.05, "rev-vdW-DF2_prefactor_over_the_top_at_300_°C_per_s": "9.7e+12", "log10_rate_constant_per_s": {"rev-vdW-DF2": [12.9, 12.9, 13.0], "r²SCAN+rVV10": [13.0, 13.1, 13.1], "optB88-vdW": [12.8, 12.9, 12.9], "RPBE": [13.0, 13.1, 13.1], "range": [0.2, 0.2, 0.2], "range_without_RPBE": [0.2, 0.2, 0.2]}}, "backward": {"rev-vdW-DF2_zero_point_change_to_the_top_eV": -0.07, "rev-vdW-DF2_prefactor_over_the_top_at_300_°C_per_s": "9.5e+12", "log10_rate_constant_per_s": {"rev-vdW-DF2": [12.6, 12.7, 12.8], "r²SCAN+rVV10": [12.2, 12.4, 12.6], "optB88-vdW": [12.4, 12.6, 12.7], "RPBE": [12.3, 12.5, 12.6], "range": [0.4, 0.3, 0.2], "range_without_RPBE": [0.4, 0.3, 0.2]}}}, "in_rev-vdW-DF2": {"apart": {"MoH2*": "Mo to 3 Mo and 3 Si; H to 1 Mo (×2)", "MoH*": "Mo to 3 Mo and 3 Si; H to 1 Mo", "H*": "H to 2 Mo"}, "along_the_path": {"before": {"eV_against_the_top_on_the_structures_mesh": -0.04, "parting_Mo1–H3_Å": 1.96, "bonded": "Mo to 3 Mo and 3 Si; H to 1 Mo (×2)"}, "top": {"eV_against_the_top_on_the_structures_mesh": 0.0, "parting_Mo1–H3_Å": 2.22, "bonded": "Mo to 3 Mo and 3 Si; H to 1 Mo (×2)"}, "after": {"eV_against_the_top_on_the_structures_mesh": -0.11, "parting_Mo1–H3_Å": 3.09, "bonded": "Mo to 3 Mo and 3 Si; H to 1 Mo; H to 2 Mo"}}, "at_the_top": {"bonds_to_the_slab_Å": {"Mo1–Si(s)": [2.37, 2.45, 2.46], "Mo1–Mo(s)": [2.85, 2.87, 2.93], "H2–Mo(s)": [1.85], "H3–Mo(s)": [1.85]}, "own_bonds_Å": {"Mo1–H2": 1.99}, "bader_charge_e": -0.49, "bader_charges_e": {"Mo1": 0.29, "H2": -0.39, "H3": -0.39}, "work_function_eV": {"clean": 4.92, "with_it": 4.56}, "d_band_centre_of_the_bonded_atoms_when_clean_eV": -0.35, "largest_move_of_a_slab_atom_Å": 0.24, "wavenumbers_cm-1": "381i 124 195 199 423 574 870 1331 1397", "structure_Å": "Mo1 0.00 0.00 0.66; H2 -1.85 0.71 0.81; H3 0.66 -2.12 0.60; Mo(s) 0.68 0.71 -2.03; Si(s) -1.08 -1.14 -1.11; Mo(s) -1.88 1.51 -0.86; Mo(s) 1.69 -1.81 -0.90; Si(s) 2.30 0.64 0.07; Si(s) 0.52 2.32 0.07"}}, "run_times": ["a search for a fragment's poses with the learned potential PET-MAD (57 atoms): 402 s on 16 vCPUs (Intel Xeon).", "a search for a step's saddles with the learned potential PET-MAD (57 atoms): 513 s on 16 vCPUs (Intel Xeon).", "rev-vdW-DF2 search for a saddle and its ends in our DFT code, with the learned potential PET-MAD choosing the steps (57 atoms): 386 s on 16 vCPUs (AMD EPYC).", "rev-vdW-DF2 relaxation of a slab in our DFT code (54 atoms): 20 s on 16 vCPUs (AMD EPYC).", "rev-vdW-DF2 single point on a slab in our DFT code, with a search for lower electronic states, 3 runs (54 to 57 atoms): 14 to 462 s each on 16 vCPUs (AMD EPYC, Intel Xeon).", "r²SCAN+rVV10 single point on a slab in our DFT code, with a search for lower electronic states, 2 runs (54 to 57 atoms): 105 to 186 s each on 16 vCPUs (Intel Xeon).", "optB88-vdW single point on a slab in our DFT code, with a search for lower electronic states, 2 runs (54 to 57 atoms): 19 to 25 s each on 16 vCPUs (AMD EPYC).", "RPBE single point on a slab in our DFT code, with a search for lower electronic states, 2 runs (54 to 57 atoms): 16 to 24 s each on 16 vCPUs (AMD EPYC).", "searches for saddles and their ends with a learned potential, and not DFT (57 atoms): 25 s on one shared H100.", "rev-vdW-DF2 force constants of an adsorbate by finite differences in our DFT code (57 atoms): 215 s on 16 vCPUs (Intel Xeon)."]}